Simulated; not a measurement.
{"formula": "RbSc(CO3)2", "space_group": "C2/c", "property": "band gap", "method": {"name": "HSE06, without phonons or spin–orbit coupling, but for the values that name the coupling", "program": "dft", "known_error": "In our tests on crystals other than halides to which it gave 4 to 6 eV, HSE06 missed 14 measured band gaps by 0.4 eV on average, nearly always too narrow, and 28 edges of absorption by as much, either way."}, "notes": ["Coordinates of k are in the reciprocal axes of the conventional cell."], "caution": "The crystal's structure or ground state is in some doubt; see the notes after the results.", "structure": {"cell": {"a": 8.587, "b": 9.525, "c": 6.959, "beta": 110.31}, "sites": [["Rb", "4e", 0, 0.1003, 0.25], ["Sc", "4e", 0, 0.6635, 0.25], ["C", "8f", 0.2052, 0.3921, 0.2116], ["O", "8f", 0.086, 0.3362, 0.0655], ["O", "8f", 0.1559, 0.1727, 0.7103], ["O", "8f", 0.1881, 0.4877, 0.7844]], "relaxed_in": "r²SCAN", "starting_structure": "a calculated one from the Alexandria database"}, "values": {"band_gap_eV": 5.7, "gap_type": "indirect", "valence_top_at": "Γ", "conduction_bottom_at": "zone-boundary point k = (0, 1, 0)", "least_direct_gap_eV": 6.0, "least_direct_gap_at": "zone-boundary point k = (0, 1, 0)", "band_gap_with_spin_orbit_eV": 5.7}, "ground_state": {"method": "r²SCAN", "program": "dft", "energy_above_hull_meV_per_atom": 11, "band_gap_eV": 4.27, "magnetic_order": "none"}, "notes_on_the_results": {"notes": ["Spin–orbit coupling doesn't change the gap in r²SCAN on this structure, and so is taken not to change HSE06's.", "The remaining notes are on the crystal's structure and ground state.", "The crystal lies 11 meV per atom above another structure of this formula, one from our own calculations in space group R-3."]}, "run_times": {"this_property": ["HSE06 single point with band energies (20 atoms, 3×3×3 k-mesh, bands at 5 k-points): 9 s on 16 vCPUs (AMD EPYC).", "r²SCAN+SOC single point with band energies (20 atoms, 45 k-points, with a search for the band edges over many further k-points): 32 s on 16 vCPUs (Intel Xeon).", "Together these used 11 vCPU-minutes.", "Of these, the runs added for a study of the band edges with spin–orbit coupling (methods run: r²SCAN+SOC) used 8.5 vCPU-minutes.", "A calculation may also rest on runs that weren't added for it."]}}